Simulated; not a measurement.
{"material": "amorphous SiO₂/largely crystalline HfO₂ with an oxide layer of 50% La and 50% Mg", "family": "dipole layers between amorphous silica and largely crystalline hafnia", "design": {"dopant": "La", "codopant": "Mg", "share": 50}, "added_cations_1e14_per_cm2": {"La": 3.63, "Mg": 3.63}, "method": "Learned potentials made this structure. NEP89 quenched the two films, and PET-MAD relaxed them, and then, with every mass set to 25 u, melted the middle of the stack at 5000 K, held it at 3200 K for 4.5 ps, cooled it to 1400 K in 9 ps and then to 100 K, and relaxed it. r²SCAN at 500 eV (PAW, Γ point, dipole correction) then relaxed it for up to 12 steps, towards 0.12 eV/Å. Atoms tagged 0 stayed where the potentials put them, and those tagged 2 moved as one body. The undoped stacks' and crystalline oxides' values were calculated beforehand in the DFT code, with the same PAW files. A threshold shift is the vacuum step of a blank, which is the same stack with a layer of HfO₂, less this stack's.", "check_against_measurements": "This method missed its check: for six elements, differences between mean shifts were 0.32 V off, where 0.25 was allowed and predicting no change gives 0.44. That supports a large change's direction, and not its size. The other quantities are unchecked.", "limits": "There is no silicon channel, gate metal or fixed charge, and the layer was put at the interface by hand. The potentials have no explicit long-range electrostatics. PET-MAD's energies favour large dipoles more than r²SCAN's do, so it probably exaggerates differences between layers. The slab's free faces can set its gap. The melt's height is fixed by an assumed volume for each oxide, which the added thickness mostly repeats.", "note": "This is one small glass. Its step scatters from glass to glass by 0.6 to 1.2 V, depending on the layer, so only the mean of many is a prediction. A state's shares are as the DFT code divides it among the atoms, and another division would give other shares.", "zero_of_the_shifts": "The blank only adds HfO₂ to HfO₂, which should shift nothing, yet its vacuum step lies 0.26 ± 0.05 V from that of the stack with no layer, for an unknown cause. So the zero of these shifts is unsure by about that much, and those from the blank were mostly more negative than the measured ones.", "threshold_shift_of_all_cells_V": {"mean": -0.512, "standard_error": 0.077, "cells": 128, "mean_from_the_stack_with_no_layer": -0.247}, "r2SCAN": {"vacuum_step_hafnia_less_silica_eV": -2.673, "slab_gap_eV": 2.287, "highest_filled_state_shares": {"O": 0.95, "Si": 0.04, "Hf": 0.0, "Mg": 0.01, "La": 0.0}, "lowest_empty_state_shares": {"O": 0.4, "Si": 0.0, "Hf": 0.6, "Mg": 0.0, "La": 0.0}, "threshold_shift_V": 0.818, "largest_force_left_eV_per_angstrom": 0.075, "dopants": {"La": {"effective_coordination_number": 5.53, "oxygen_bond_angstrom": 2.426, "share_of_its_oxygens_on_Si": 0.56, "share_of_its_oxygens_on_Hf": 0.39}, "Mg": {"effective_coordination_number": 3.9, "oxygen_bond_angstrom": 2.006, "share_of_its_oxygens_on_Si": 0.5, "share_of_its_oxygens_on_Hf": 0.56}}, "Si_O_Si_bridges": 41, "oxygens_on_one_Si": 14, "O_O_bonds": 0}, "structure_from_the_learned_potentials": {"cell_angstrom": [10.5, 10.5, 29.0], "elements": "O O O O O O O O O O Si O O Si O Si O Si Si Si O O Si O Si Si O O O O O O O O O Si Si Si Si O O O O Si Si Si Si O O O O O O Si O Si Si Si O Si Si O O O Si O O O O O O O Hf O O Hf O O O Hf Hf O Hf O Hf Hf Hf Hf O Hf O O Hf O O O Hf Hf Hf O O O O O O O O O O O O Hf Hf O Hf Hf O O O Hf O O Hf O O O O O Hf O O O O O O Hf O O Hf O O O O Hf Mg O O O Mg La O O La O O Mg La Mg O O La O", "tags": "000000101001100110010111001110000001011111110011010100101011101010111111111211222211112211212122112222211112221211221211111121212122122122112222111111111111111111", "positions_angstrom": [[5.554, 1.892, 6.365], [6.562, 4.452, 5.856], [10.26, 9.547, 7.802], [0.335, 1.472, 8.921], [4.855, 10.169, 7.729], [3.696, 0.195, 5.388], [0.2, 1.442, 13.862], [0.95, 10.071, 5.475], [1.743, 8.047, 12.218], [6.982, 8.707, 7.83], [5.445, 3.518, 6.659], [1.003, 8.527, 15.982], [5.258, 6.143, 15.205], [2.313, 3.588, 6.292], [0.058, 5.784, 8.068], [3.374, 7.106, 9.475], [6.695, 7.249, 17.851], [0.138, 5.9, 6.453], [1.889, 1.726, 8.525], [5.15, 7.652, 14.504], [4.656, 7.613, 8.634], [2.454, 5.7, 9.511], [2.225, 4.647, 13.863], [8.004, 3.813, 9.915], [2.177, 0.62, 5.849], [10.296, 10.442, 9.131], [3.556, 0.934, 15.182], [2.793, 0.095, 12.193], [6.163, 0.907, 13.695], [8.821, 9.131, 5.772], [3.919, 3.954, 6.201], [5.776, 3.847, 8.249], [0.394, 7.495, 6.103], [2.238, 0.575, 7.457], [6.264, 9.827, 5.589], [7.533, 9.895, 10.429], [7.304, 8.705, 6.217], [3.045, 1.476, 11.42], [1.027, 6.539, 9.183], [0.7, 4.128, 13.582], [8.676, 0.036, 9.481], [6.26, 5.72, 10.121], [2.007, 7.873, 8.873], [0.408, 2.677, 12.781], [7.601, 5.665, 6.299], [6.919, 4.729, 9.053], [8.219, 3.853, 11.562], [3.703, 7.85, 13.73], [7.612, 5.646, 7.921], [3.891, 7.342, 11.014], [9.173, 5.46, 5.852], [6.944, 3.025, 12.223], [2.057, 3.175, 7.84], [10.387, 9.056, 6.259], [0.409, 9.658, 10.441], [5.102, 0.3, 6.245], [3.202, 2.469, 15.431], [5.566, 8.991, 8.595], [9.584, 2.947, 11.898], [3.068, 7.15, 12.375], [6.157, 1.625, 12.241], [7.103, 7.134, 5.762], [5.241, 8.687, 15.777], [1.957, 2.213, 5.426], [0.309, 8.35, 11.43], [1.336, 4.87, 5.943], [5.98, 9.636, 9.982], [10.042, 8.646, 12.835], [1.797, 2.461, 11.932], [0.113, 7.014, 10.466], [2.853, 1.514, 9.8], [7.231, 0.542, 11.561], [4.775, 3.229, 18.398], [10.478, 4.178, 18.463], [3.666, 6.83, 17.668], [1.364, 7.286, 22.079], [2.857, 4.365, 18.259], [6.142, 4.763, 17.639], [8.364, 5.92, 23.555], [10.114, 4.621, 23.184], [4.866, 2.037, 22.082], [4.866, 5.917, 23.551], [9.918, 5.871, 19.437], [8.38, 1.401, 19.897], [1.44, 2.872, 18.038], [7.035, 6.074, 16.268], [6.612, 9.869, 23.181], [6.617, 4.624, 23.182], [8.069, 2.499, 15.985], [6.489, 0.653, 19.473], [6.612, 8.397, 21.789], [10.379, 6.843, 17.733], [1.363, 2.035, 22.083], [4.903, 7.206, 19.882], [1.363, 8.726, 23.604], [8.362, 0.668, 23.558], [4.926, 8.507, 17.958], [10.173, 0.537, 19.428], [10.112, 9.871, 23.182], [3.115, 3.146, 21.798], [10.114, 3.147, 21.796], [8.361, 8.726, 23.601], [4.867, 3.477, 23.608], [1.314, 9.784, 19.641], [10.096, 1.762, 17.696], [4.886, 4.641, 19.834], [4.869, 1.837, 19.992], [4.86, 0.668, 23.554], [10.114, 8.396, 21.792], [3.114, 8.398, 21.792], [8.381, 10.356, 15.541], [8.363, 7.285, 22.077], [3.286, 5.959, 19.459], [3.058, 9.369, 17.901], [4.863, 7.285, 22.077], [3.115, 4.621, 23.184], [1.298, 1.837, 19.865], [1.365, 5.916, 23.552], [6.282, 7.716, 13.36], [6.61, 5.855, 19.46], [8.342, 7.042, 19.977], [2.134, 5.536, 15.223], [1.082, 8.47, 17.971], [1.405, 6.856, 19.807], [8.365, 3.478, 23.608], [8.184, 4.573, 19.379], [10.111, 5.868, 21.596], [8.257, 7.529, 15.588], [8.364, 2.034, 22.084], [3.235, 1.736, 18.124], [1.363, 3.475, 23.611], [3.106, 0.619, 21.597], [7.967, 8.529, 11.163], [3.114, 5.87, 21.598], [10.11, 0.619, 21.599], [3.102, 0.275, 19.479], [4.863, 8.725, 23.605], [6.611, 0.619, 21.598], [8.521, 3.318, 17.715], [1.706, 2.652, 16.086], [1.361, 0.666, 23.556], [6.616, 5.869, 21.594], [6.617, 3.148, 21.795], [3.112, 9.872, 23.182], [7.115, 6.696, 11.521], [3.221, 3.393, 14.078], [2.778, 5.596, 12.67], [9.782, 9.487, 18.198], [8.247, 9.016, 16.995], [6.211, 1.06, 15.881], [6.642, 9.95, 17.837], [6.571, 2.215, 18.142], [7.939, 9.385, 13.495], [4.886, 9.811, 19.605], [4.379, 3.254, 16.31], [3.759, 5.355, 16.314], [1.954, 9.975, 14.097], [9.6, 1.391, 15.537], [8.295, 5.306, 12.234], [8.685, 4.982, 16.506], [10.364, 6.482, 15.367], [4.642, 1.85, 11.662]]}, "structure_after_r2SCAN": {"cell_angstrom": [10.5, 10.5, 29.0], "elements": "O O O O O O O O O O Si O O Si O Si O Si Si Si O O Si O Si Si O O O O O O O O O Si Si Si Si O O O O Si Si Si Si O O O O O O Si O Si Si Si O Si Si O O O Si O O O O O O O Hf O O Hf O O O Hf Hf O Hf O Hf Hf Hf Hf O Hf O O Hf O O O Hf Hf Hf O O O O O O O O O O O O Hf Hf O Hf Hf O O O Hf O O Hf O O O O O Hf O O O O O O Hf O O Hf O O O O Hf Mg O O O Mg La O O La O O Mg La Mg O O La O", "tags": "000000101001100110010111001110000001011111110011010100101011101010111111111211222211112211212122112222211112221211221211111121212122122122112222111111111111111111", "positions_angstrom": [[5.554, 1.892, 6.365], [6.562, 4.452, 5.856], [10.26, 9.547, 7.802], [0.335, 1.472, 8.921], [4.855, 10.169, 7.729], [3.696, 0.195, 5.388], [0.42, 1.671, 13.807], [0.95, 10.071, 5.475], [1.64, 8.342, 12.312], [6.982, 8.707, 7.83], [5.445, 3.518, 6.659], [1.1, 9.038, 15.782], [5.28, 6.501, 15.091], [2.313, 3.588, 6.292], [0.058, 5.784, 8.068], [3.314, 7.227, 9.418], [6.785, 7.667, 17.623], [0.138, 5.9, 6.453], [1.889, 1.726, 8.525], [5.192, 7.983, 14.348], [4.656, 7.613, 8.634], [2.479, 5.784, 9.515], [2.264, 4.973, 13.688], [8.003, 3.807, 9.908], [2.177, 0.62, 5.849], [10.296, 10.442, 9.131], [3.861, 1.466, 15.125], [2.992, 0.276, 12.15], [6.141, 0.919, 13.513], [8.821, 9.131, 5.772], [3.919, 3.954, 6.201], [5.776, 3.847, 8.249], [0.394, 7.495, 6.103], [2.238, 0.575, 7.457], [6.264, 9.827, 5.589], [7.548, 9.996, 10.31], [7.304, 8.705, 6.217], [3.171, 1.634, 11.326], [1.029, 6.555, 9.158], [0.8, 4.345, 13.396], [8.661, 0.122, 9.342], [6.292, 5.742, 10.127], [1.938, 7.916, 8.765], [0.548, 2.861, 12.67], [7.601, 5.665, 6.299], [6.919, 4.729, 9.053], [8.293, 3.93, 11.533], [3.734, 8.18, 13.624], [7.612, 5.646, 7.921], [3.752, 7.727, 10.912], [9.173, 5.46, 5.852], [7.068, 3.103, 12.298], [2.057, 3.175, 7.84], [10.387, 9.056, 6.259], [0.275, 9.675, 10.515], [5.102, 0.3, 6.245], [3.396, 2.977, 15.3], [5.566, 8.991, 8.595], [9.686, 3.041, 11.826], [3.013, 7.514, 12.3], [6.223, 1.744, 12.116], [7.103, 7.134, 5.762], [5.303, 9.069, 15.574], [1.957, 2.213, 5.426], [0.204, 8.33, 11.463], [1.336, 4.87, 5.943], [5.985, 9.656, 9.973], [9.851, 8.266, 12.859], [1.934, 2.627, 11.83], [0.173, 7.006, 10.487], [2.914, 1.525, 9.739], [7.286, 0.704, 11.386], [4.93, 3.703, 18.196], [10.581, 4.696, 18.167], [3.779, 7.292, 17.463], [1.501, 7.786, 21.858], [2.947, 4.852, 18.108], [6.536, 5.106, 17.461], [8.501, 6.42, 23.334], [10.251, 5.121, 22.962], [5.004, 2.536, 21.861], [5.004, 6.417, 23.33], [10.064, 6.366, 19.207], [8.495, 1.879, 19.7], [1.541, 3.368, 17.83], [7.127, 6.507, 16.016], [6.749, 10.369, 22.96], [6.754, 5.124, 22.961], [8.245, 2.944, 15.761], [6.616, 1.12, 19.247], [6.75, 8.897, 21.568], [10.449, 7.362, 17.523], [1.5, 2.535, 21.862], [5.038, 7.708, 19.667], [1.5, 9.226, 23.383], [8.499, 1.168, 23.337], [5.04, 8.972, 17.77], [10.285, 1.047, 19.199], [10.249, 10.371, 22.961], [3.252, 3.646, 21.576], [10.251, 3.647, 21.574], [8.498, 9.226, 23.38], [5.005, 3.977, 23.387], [1.425, 10.297, 19.414], [10.247, 2.23, 17.481], [5.052, 5.159, 19.563], [5.013, 2.332, 19.788], [4.998, 1.167, 23.333], [10.251, 8.896, 21.571], [3.251, 8.898, 21.571], [8.46, 10.761, 15.352], [8.501, 7.785, 21.855], [3.417, 6.451, 19.246], [3.172, 9.841, 17.688], [5.0, 7.785, 21.856], [3.252, 5.121, 22.963], [1.419, 2.352, 19.662], [1.502, 6.416, 23.331], [6.332, 7.943, 13.222], [6.794, 6.332, 19.237], [8.482, 7.562, 19.753], [2.116, 5.901, 15.024], [1.154, 8.96, 17.768], [1.54, 7.364, 19.595], [8.502, 3.978, 23.387], [8.38, 5.074, 19.24], [10.248, 6.368, 21.375], [8.302, 7.996, 15.394], [8.501, 2.534, 21.862], [3.373, 2.238, 17.93], [1.5, 3.974, 23.39], [3.244, 1.119, 21.376], [8.061, 8.668, 11.064], [3.251, 6.37, 21.376], [10.247, 1.118, 21.377], [3.22, 0.763, 19.253], [5.001, 9.225, 23.384], [6.748, 1.119, 21.376], [8.595, 3.895, 17.432], [1.886, 3.102, 15.905], [1.498, 1.166, 23.335], [6.753, 6.369, 21.373], [6.754, 3.648, 21.573], [3.25, 10.372, 22.961], [7.225, 6.801, 11.423], [3.374, 3.818, 13.903], [2.776, 5.94, 12.506], [9.872, 9.992, 17.996], [8.348, 9.433, 16.824], [6.411, 1.49, 15.646], [6.744, 10.377, 17.634], [6.677, 2.629, 17.906], [7.978, 9.606, 13.363], [4.993, 10.306, 19.399], [4.502, 3.854, 16.162], [3.713, 5.832, 16.131], [2.337, 10.409, 14.168], [9.741, 1.739, 15.414], [8.372, 5.398, 12.154], [8.828, 5.479, 16.185], [10.43, 7.015, 14.991], [4.75, 2.074, 11.507]]}, "run_times": ["melt and quench of 2 cells with the learned potential PET-MAD, 64 runs (162 atoms): 2,331 to 4,431 s each on 4 vCPUs (AMD EPYC, Intel Xeon).", "r²SCAN relaxation, 128 runs (162 atoms): 132 to 919 s each on 16 vCPUs (AMD EPYC, Intel Xeon).", "HSE06 single point, 4 runs (162 atoms): 407 to 680 s each on 16 vCPUs (AMD EPYC, Intel Xeon)."]}